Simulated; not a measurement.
{"formula": "BaP", "space_group": "Pbca", "property": "effective masses", "method": {"name": "r²SCAN+rVV10 without spin–orbit coupling or phonons, as the bare bands' conductivity masses, averaged over each edge's carriers at 300 K", "program": "The DFT code and BoltzTraP2 26.3.1", "known_error": "In our tests against HSE06 with spin–orbit coupling, r²SCAN's mean masses were 8% off for the electrons of 12 semiconductors and 13% off for the holes of nine, which were mostly too light."}, "notes": ["A carrier's mass is the harmonic mean over directions.", "The distance to the next band is the least at one k-point, among the states within 0.1 eV of the edge.", "Coordinates of k are in the reciprocal axes of the conventional cell."], "caution": "The crystal's structure or ground state is in some doubt; see the notes after the results.", "structure": {"cell": {"a": 6.008, "b": 8.363, "c": 10.307}, "sites": [["Ba", "8c", 0.1108, 0.1797, 0.1269], ["P", "8c", 0.1113, 0.0319, 0.4177]], "relaxed_in": "r²SCAN+rVV10", "starting_structure": "a calculated one from the Alexandria database"}, "values": {"electron_mass_mₑ": 0.69, "electron_masses_by_direction_mₑ": {"along a": 0.44, "along c": 0.8, "along b": 1.2}, "electron_density_of_states_mass_mₑ": 1.1, "effective_density_of_conduction_states_at_300_K_per_cm3": 3e+19, "conduction_bottom_at": "near k = (0, 0.45, 0)", "distance_to_the_next_conduction_band_eV": 0.0, "hole_mass_mₑ": 1.1, "hole_masses_by_direction_mₑ": {"along b": 0.55, "along a": 1.6, "along c": 2.7}, "hole_density_of_states_mass_mₑ": 1.1, "effective_density_of_valence_states_at_300_K_per_cm3": 3e+19, "valence_top_at": "Γ", "distance_to_the_next_valence_band_eV": 0.07}, "ground_state": {"method": "r²SCAN+rVV10", "program": "dft", "energy_above_hull_meV_per_atom": 20, "magnetic_order": "none"}, "notes_on_the_results": {"notes": ["The remaining notes are on the crystal's structure and ground state.", "Another structure of this formula, one built by analogy with a form of SrP, in space group P-62m, lies 17 meV per atom below the crystal.", "At its size, the gap in r²SCAN+rVV10 is typically 20 to 40% too narrow, by our tests, and can be under half the real one."]}, "run_times": {"this_property": ["r²SCAN+rVV10 single point with band energies, 6 runs (16 atoms, 54 k-points): from 9 s (bands at 30 k-points) to 28 s (bands at 320 k-points) on 16 vCPUs (AMD EPYC), summing to 2.0 min.", "BoltzTraP2, band interpolation and Boltzmann transport (16 atoms, 9 bands, 475 irreducible k-points): 9 s on 4 vCPUs (AMD EPYC).", "Together these used 33 vCPU-minutes."]}}